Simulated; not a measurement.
{"formula": "Ba4Sr2Y3Sb3O18", "space_group": "P1", "property": "relaxed structure and formation energy", "method": {"name": "r²SCAN", "program": "dft", "known_error": "On oxides and halides in our tests, it missed measured formation enthalpies by 0.07 eV per atom and volumes by 1% on average. Its competing phases and elements may have used one too. Put on one zero, their energies agreed within 0.13 meV per atom in nine of ten, but about one magnetic run in fifty ended in another state."}, "notes": ["The values with spin–orbit coupling rest on a further run, with no atom moved. All the others leave it out.", "The hull is built from a list of measured and predicted phases of these elements, in the same method. Most of those were relaxed by a learned potential and then loosely by DFT, which in a few left the potential's cell as it was.", "In our tests the cohesive energies of 22 transition metals missed by 0.4 eV per atom on average, and a compound carries its elements' errors in proportion.", "A label such as Ba1 counts that element's sites, in the structure's order.", "Our list of phases has no other structure of this formula, so none was compared.", "The relaxed crystal is itself among the listed phases, one from the Materials Project.", "The gap in r²SCAN is typically 20 to 30% too narrow, by our tests."], "structure": {"cell": {"a": 5.931, "b": 5.92, "c": 13.259, "alpha": 102.81, "beta": 103.1, "gamma": 90.27}, "sites": [["Ba", "1a", 0, 0, 0], ["Ba", "1a", 0.168, 0.1702, 0.3337], ["Ba", "1a", 0.3379, 0.3349, 0.6692], ["Ba", "1a", 0.6695, 0.6676, 0.3343], ["Sr", "1a", 0.5076, 0.4965, 0.0002], ["Sr", "1a", 0.8459, 0.8268, 0.6638], ["Y", "1a", 0.2554, 0.7532, 0.5022], ["Y", "1a", 0.5846, 0.0825, 0.1659], ["Y", "1a", 0.92, 0.4161, 0.8342], ["Sb", "1a", 0.0844, 0.5824, 0.1657], ["Sb", "1a", 0.4211, 0.9173, 0.8343], ["Sb", "1a", 0.7546, 0.2537, 0.5027], ["O", "1a", 0.1871, 0.6871, 0.3241], ["O", "1a", 0.1668, 0.7151, 0.8498], ["O", "1a", 0.218, 0.1863, 0.8364], ["O", "1a", 0.3048, 0.3303, 0.1672], ["O", "1a", 0.3048, 0.8151, 0.6775], ["O", "1a", 0.3322, 0.786, 0.1463], ["O", "1a", 0.525, 0.0339, 0.9911], ["O", "1a", 0.5179, 0.035, 0.519], ["O", "1a", 0.5334, 0.5052, 0.502], ["O", "1a", 0.6264, 0.6522, 0.8411], ["O", "1a", 0.6533, 0.1503, 0.3444], ["O", "1a", 0.6793, 0.1037, 0.8111], ["O", "1a", 0.8401, 0.371, 0.182], ["O", "1a", 0.8539, 0.3698, 0.6595], ["O", "1a", 0.8649, 0.8352, 0.1657], ["O", "1a", 0.9774, 0.0041, 0.5074], ["O", "1a", 0.9956, 0.4684, 0.4863], ["O", "1a", 0.9701, 0.479, 0.0091]], "relaxed_in": "r²SCAN", "before_relaxation": {"source": "a calculated one from the Materials Project", "space_group": "P1", "cell": {"a": 5.993, "b": 6, "c": 13.407, "alpha": 102.83, "beta": 102.89, "gamma": 90.06}, "sites": [["Ba", "1a", 0, 0, 0], ["Ba", "1a", 0.1668, 0.1688, 0.336], ["Ba", "1a", 0.3345, 0.3348, 0.6695], ["Ba", "1a", 0.6682, 0.6674, 0.3355], ["Sr", "1a", 0.4955, 0.5057, 0.0057], ["Sr", "1a", 0.8283, 0.8384, 0.6709], ["Y", "1a", 0.2505, 0.7515, 0.5031], ["Y", "1a", 0.584, 0.0841, 0.1675], ["Y", "1a", 0.9171, 0.4178, 0.8353], ["Sb", "1a", 0.0834, 0.5834, 0.1671], ["Sb", "1a", 0.4178, 0.9176, 0.8352], ["Sb", "1a", 0.7514, 0.2517, 0.5029], ["O", "1a", 0.1723, 0.6722, 0.3254], ["O", "1a", 0.1748, 0.6935, 0.8414], ["O", "1a", 0.193, 0.1656, 0.8359], ["O", "1a", 0.3123, 0.3386, 0.1664], ["O", "1a", 0.3278, 0.8293, 0.6774], ["O", "1a", 0.3298, 0.8014, 0.1579], ["O", "1a", 0.5064, 0.0082, 0.9924], ["O", "1a", 0.5108, 0.0255, 0.5099], ["O", "1a", 0.5266, 0.5002, 0.504], ["O", "1a", 0.6442, 0.6705, 0.8358], ["O", "1a", 0.6624, 0.1633, 0.3445], ["O", "1a", 0.6647, 0.1334, 0.8249], ["O", "1a", 0.8385, 0.3605, 0.1724], ["O", "1a", 0.8396, 0.3418, 0.6604], ["O", "1a", 0.8551, 0.8282, 0.1666], ["O", "1a", 0.9773, 0.0041, 0.5043], ["O", "1a", 0.9944, 0.4746, 0.4958], ["O", "1a", 0.9942, 0.4955, 0.0097]]}}, "values": {"formation_energy_eV_per_atom": -2.938, "energy_above_hull_meV_per_atom": 12, "cohesive_energy_eV_per_atom": 5.7, "band_gap_eV": 4.73, "gap_is_direct": true, "least_direct_gap_eV": 4.73, "density_g_per_cm3": 6.19, "volume_Å3_per_atom": 14.71, "magnetic_order": "none", "formation_energy_with_spin_orbit_eV_per_atom": -2.934, "band_gap_with_spin_orbit_eV": 4.74, "least_direct_gap_with_spin_orbit_eV": 4.74, "dimensions_of_bonding": 3, "is_polar": true, "nearest_neighbours_Å": {"Sb–O": 1.98, "Y–O": 2.21, "Sr–O": 2.64, "Ba–O": 2.68}, "neighbours": {"Ba1, Ba2, Ba3 and Ba4": "12 O at 2.68 to 3.30 Å [distorted BaO₁₂ cuboctahedron]", "Sr1": "11 O at 2.69 to 3.22 Å [1 more O at 3.36 Å]", "Sr2": "12 O at 2.64 to 3.28 Å [SrO₁₂ cuboctahedron]", "Y1, Y2 and Y3": "6 O at 2.21 to 2.25 Å [YO₆ octahedron, angles 85 to 92°]", "Sb1, Sb2 and Sb3": "6 O at 1.98 to 2.00 Å [SbO₆ octahedron, angles 87 to 93°]", "O1 and O11": "1 Sb at 2.00 Å, 1 Y at 2.25 Å and 4 Ba at 2.83 to 3.11 Å", "O2": "1 Sb at 2.00 Å, 1 Y at 2.23 Å, 2 Ba at 2.68 and 3.25 Å and 2 Sr at 2.96 and 3.01 Å", "O3 and O7": "1 Sb at 1.99 to 2.00 Å, 1 Y at 2.22 to 2.23 Å, 2 Sr (1 at 2.72 to 2.75 and 1 at 3.19 to 3.21 Å) and 2 Ba (1 at 2.79 to 2.80 and 1 at 3.15 Å)", "O4, O8, O9, O13, O15, O16 and O17": "1 Sb at 1.98 to 1.99 Å, 1 Y at 2.21 to 2.23 Å, 3 Ba at 2.75 to 3.20 Å and 1 Sr at 2.78 to 3.09 Å", "O5, O10, O14 and O18": "1 Sb at 1.98 to 2.00 Å, 1 Y at 2.21 to 2.24 Å, 2 Sr (1 at 2.69 to 2.72 and 1 at 3.22 to 3.28 Å) and 2 Ba at 2.82 to 3.12 Å", "O6": "1 Sb at 1.99 Å, 1 Y at 2.23 Å, 1 Sr at 2.69 Å and 3 Ba (1 at 2.94, 1 at 3.04 and 1 at 3.30 Å)", "O12": "1 Sb at 2.00 Å, 1 Y at 2.25 Å, 1 Sr at 2.64 Å and 2 Ba at 2.97 and 2.99 Å"}, "shortest_distances_of_other_pairs_Å": {"Sr–Sb": 3.55, "Sr–Y": 3.56, "Ba–Sb": 3.6, "Ba–Y": 3.61}, "lowest_mixture_of_other_formulas": [{"formula": "Ba2YSbO6", "space_group": "Fm-3m", "share_of_atoms": 0.667, "formation_energy_eV_per_atom": -2.953, "structure_is_from": "the Materials Project"}, {"formula": "Sr2YSbO6", "space_group": "P2_1/c", "share_of_atoms": 0.333, "formation_energy_eV_per_atom": -2.944, "structure_is_from": "the Materials Project"}], "energy_above_that_mixture_meV_per_atom": 12}, "notes_on_the_results": {"notes": ["DFT reaches this structure both by itself and after a learned potential has taken the relaxation's first steps. No distortion of lower symmetry was looked for, except any that an order of spins or orbitals brings, so the crystal may be unstable against one.", "Through their 12 O, Ba1 and Ba3 each share faces with 1 Ba, 5 Sr, 4 Y and 4 Sb, and corners with 12 Ba. Through its 12 O, Ba2 shares faces with 6 Ba, 4 Y and 4 Sb, and corners with 4 Ba and 8 Sr. Through its 12 O, Ba4 shares faces with 4 Ba, 2 Sr, 4 Y and 4 Sb, and corners with 12 Ba. Through its 11 O, Sr1 shares faces with 6 Ba, 3 Y and 3 Sb, edges with 1 Y and 1 Sb, and corners with 4 Ba and 7 Sr. Through its 12 O, Sr2 shares faces with 6 Ba, 4 Y and 4 Sb, and corners with 4 Ba and 7 Sr. Through their 6 O, Y1 and Y2 each share faces with 6 Ba and 2 Sr, and corners with 6 Sb. Through its 6 O, Y3 shares faces with 4 Ba and 3 Sr, an edge with 1 Sr, and corners with 6 Sb. Through their 6 O, Sb1 and Sb3 each share faces with 6 Ba and 2 Sr, and corners with 6 Y. Through its 6 O, Sb2 shares faces with 4 Ba and 3 Sr, an edge with 1 Sr, and corners with 6 Y.", "The formation energy is relative to bcc Ba, fcc Sr (ferromagnetic in r²SCAN, unlike the real metal; the moments lower that metal by about 8 meV per Sr atom), hcp Y (ferromagnetic in r²SCAN, unlike the real metal; the moments lower that metal by about 40 meV per Y atom), rhombohedral Sb and O₂ molecules.", "No moments survive from a start with parallel spins.", "The band gap is direct, at Γ. The valence bands are as high at the zone-boundary point k = (0.5, 0.5, −0.5), to within 0.01 eV. Here k is in the reciprocal axes of the conventional cell."]}, "run_times": {"relaxation_and_ground_state": ["The learned potential PET-MAD, first guess at the structure, which DFT may not use (30 atoms): 23 s on 4 vCPUs (AMD EPYC).", "r²SCAN single point, 3 runs (30 atoms): from 36 s (18 k-points) to 60 s (32 k-points, spin-polarised) on 4 vCPUs, summing to 2.3 min.", "r²SCAN single point (30 atoms, 120 k-points): 29 s on 16 vCPUs (AMD EPYC).", "r²SCAN relaxation, 2 runs (30 atoms): 5 s (18 k-points, 6 steps) and 5 s (32 k-points, 5 steps) on one H100 GPU.", "r²SCAN single point with band energies (30 atoms, 32 k-points, bands at 131 k-points): 2.5 min on 4 vCPUs (Intel Xeon 6975P-C).", "r²SCAN single point with band energies (30 atoms, 32 k-points, bands at 52 k-points): 4 s on one H100 GPU.", "r²SCAN+SOC single point with band energies (30 atoms, 18 k-points, bands at 11 k-points): 46 s on 16 vCPUs (Intel Xeon).", "Together these used 41 vCPU-minutes and 14 s of an H100."]}}